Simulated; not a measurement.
{"formula": "CaPdPtIn2", "space_group": "P4/nmm", "property": "Bader charges", "method": {"name": "r²SCAN, with Bader's analysis of the density", "program": "our DFT code", "known_error": "In our tests on over 100 crystals, our DFT code's and VASP's mean charges of an element differed by 0.01 e in the median, and by about 0.3 e at most, in perchlorates, where our DFT code's match a calculation with all the electrons."}, "notes": ["Sites are numbered by element in the order of the structure's list, and are given only where an element's atoms differ by 0.05 e or more.", "A Bader charge is not an oxidation state: in a salt it's usually smaller, and in an alloy it also counts how the atoms share the space.", "Our own script averages the atoms' charges, and gives any maximum of the density on a bond between two like atoms of a non-metal or metalloid to those atoms.", "Electrons between the atoms, as in an electride, count as an atom's unless the density has a maximum there.", "The values leave out spin–orbit coupling."], "values": {"mean_charges_e": {"Ca": 1.46, "Pd": -0.64, "Pt": -1.57, "In": 0.38}, "charges_of_unlike_sites_e": {"In1": 0.47, "In2": 0.28}, "mean_basin_volumes_Å3": {"Ca": 14.8, "Pd": 23.4, "Pt": 29.8, "In": 21.0}}, "structure": {"origin_choice": 2, "cell": {"a": 4.302, "c": 11.896}, "sites": [["Ca", "2c", 0.25, 0.25, 0.2626], ["Pd", "2a", 0.75, 0.25, 0], ["Pt", "2c", 0.25, 0.25, 0.6447], ["In", "2b", 0.75, 0.25, 0.5], ["In", "2c", 0.25, 0.25, 0.8673]], "relaxed_in": "r²SCAN", "starting_structure": "a calculated one from the Open Quantum Materials Database"}, "ground_state": {"method": "r²SCAN", "program": "our DFT code", "energy_above_hull_meV_per_atom": 67, "magnetic_order": "none"}, "run_times": {"this_property": ["Our DFT code, r²SCAN single point with Bader charges (10 atoms, 384 k-points): 20 s on 4 vCPUs (AMD EPYC)."]}}